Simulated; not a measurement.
{"formula": "Rb2FeF5", "space_group": "Pnma", "property": "relaxed structure and formation energy", "method": {"name": "r²SCAN+U (U = 2.5 eV on Fe)", "program": "dft", "known_error": "On oxides and halides with a U in our tests, it missed measured formation enthalpies by 0.03 eV per atom and volumes by 1% on average. Its competing phases and elements may have used any of our builds. Put on one zero, their energies agreed within 0.13 meV per atom in nine of ten, but about one magnetic run in fifty ended in another state."}, "notes": ["A learned potential took the relaxation's first steps, and DFT finished it. No distortion of lower symmetry was looked for, except any that an order of spins or orbitals brings, so the crystal may be unstable against one.", "The hull is built from a list of measured and predicted phases of these elements, in the same method. Most of those were relaxed by a learned potential and then loosely by DFT, which in a few left the potential's cell as it was.", "The energies of the metals with a U, and of O₂, F₂ and Cl₂, each have a shift that is fitted to measured formation enthalpies.", "In our tests on fluorides of Cr and Co, the method favoured the metal's higher valence by about 0.2 eV per metal atom, which bears on the energy above the hull.", "A label such as Rb1 counts that element's sites, in the structure's order.", "The formation energy is relative to bcc Rb, Fe's fitted energy and F₂'s fitted energy.", "In our tests on five chlorides and bromides, the gap in r²SCAN with a U was up to 1.5 eV too narrow. We have tested no fluoride, whose gap may be several eV too narrow.", "r²SCAN+U can choose the wrong magnetic order, or give one to a crystal that really has none."], "caution": "Some of these results are doubtful; see the notes after them.", "values": {"formation_energy_eV_per_atom": -2.917, "energy_above_hull_meV_per_atom": 0, "band_gap_eV": 3.87, "gap_is_direct": false, "least_direct_gap_eV": 3.9, "density_g_per_cm3": 4.07, "volume_Å3_per_atom": 16.42, "magnetic_order": "antiferromagnetic", "kind_of_order_is_decided_in_this_method": true, "net_moment_μB_per_formula_unit": 0.0, "dimensions_of_bonding": 3, "is_polar": false, "nearest_neighbours_Å": {"Fe–F": 1.9, "Rb–F": 2.82}, "neighbours": {"Rb1": "10 F at 2.82 to 3.05 Å", "Rb2": "11 F at 2.88 to 3.43 Å [2 more F at 4.01 Å]", "Fe": "6 F (3 at 1.90, 1 at 1.94 and 2 at 2.06 Å) [FeF₆ octahedron, angles 87 to 95°]", "F1": "2 Fe at 2.06 Å (180° apart) and 4 Rb (2 at 3.05 and 2 at 3.15 Å)", "F2": "1 Fe at 1.94 Å and 5 Rb (2 at 2.82, 2 at 2.95 and 1 at 3.43 Å)", "F3 and F4": "1 Fe at 1.90 Å and 4 Rb at 2.87 to 2.99 Å"}, "shortest_distances_of_other_pairs_Å": {"Rb–Fe": 3.66, "Rb–Rb": 3.82}, "lowest_mixture_of_other_formulas": [{"formula": "Rb3Fe2F9", "space_group": "P6_3/mmc", "share_of_atoms": 0.583, "formation_energy_eV_per_atom": -2.874, "structure_is_by_analogy": true}, {"formula": "Rb3FeF6", "space_group": "P2_1/c", "share_of_atoms": 0.417, "formation_energy_eV_per_atom": -2.923, "structure_is_by_analogy": true}], "energy_above_that_mixture_meV_per_atom": -23}, "measured": ["Measured at an unlisted temperature: a = 7.565 Å, b = 5.810 Å and c = 12.002 Å (Zeitschrift für Naturforschung B 45, 161, 1990; COD 7222978). The relaxed volume is 0.4% smaller. In the measured cell, the relaxed fractional coordinates put every atom within 0.05 Å of its measured place.", "Measured: volume 16.48 Å³/atom (diffraction)."], "structure": {"cell": {"a": 7.529, "b": 5.816, "c": 12}, "sites": [["Rb", "4c", 0.0146, 0.25, 0.2231], ["Rb", "4c", 0.3452, 0.25, 0.9156], ["Fe", "4c", 0.336, 0.25, 0.564], ["F", "4a", 0, 0, 0], ["F", "4c", 0.2179, 0.25, 0.4207], ["F", "4c", 0.486, 0.25, 0.691], ["F", "8d", 0.1886, 0.0106, 0.6183]], "relaxed_in": "r²SCAN+U (U = 2.5 eV on Fe)", "before_relaxation": {"source": "a measured one from the Crystallography Open Database", "space_group": "Pnma", "cell": {"a": 7.565, "b": 5.81, "c": 12.002}, "sites": [["Rb", "4c", 0.0119, 0.25, 0.2268], ["Rb", "4c", 0.3471, 0.25, 0.9143], ["Fe", "4c", 0.3386, 0.25, 0.5632], ["F", "4a", 0, 0, 0], ["F", "4c", 0.2225, 0.25, 0.421], ["F", "4c", 0.4865, 0.25, 0.6894], ["F", "8d", 0.1926, 0.0126, 0.6173]]}}, "notes_on_the_results": {"notes": ["Through its 6 F, Fe shares corners with 2 Fe (Fe–F–Fe 180°). That count leaves out Rb.", "Another structure of this formula, one built by analogy with a form of K₂FeF₅, in space group C2/m, lies 1 meV per atom above the crystal, which counts as a tie, and has nearly the same volume.", "The relaxed crystal is itself among the listed phases, one from the Materials Project, and the Materials Project or the COD lists a sample in its space group.", "Occupations of the d shells' natural orbitals, out of 1 for each spin, with U = 2.5 eV on Fe: Fe, majority 1.00 × 2, 0.99 × 3 and minority 0.22, 0.20, 0.09 × 2, 0.08.", "The band gap is indirect, from the zone-boundary point k = (0, 0.5, 0.5) to the zone-boundary point k = (0.5, 0, 0). The least direct gap lies at the zone-boundary point k = (0.5, 0, 0). Here k is in the reciprocal axes of the conventional cell."]}, "run_times": {"relaxation_and_ground_state": ["The learned potential PET-OMat, first guess at the structure, which DFT may not use (32 atoms): 9 s on 4 vCPUs (AMD EPYC).", "r²SCAN+U single point, 6 runs (32 atoms, 16 k-points): from 24 s (light settings) to 47 s (spin-polarised, light settings) on 4 vCPUs (AMD EPYC), summing to 3.7 min.", "r²SCAN+U single point, 10 runs (spin-polarised): from 11 s (32 atoms, 16 k-points, light settings) to 56 s (32 atoms, 105 k-points) on 16 vCPUs (AMD EPYC), summing to 3.5 min.", "r²SCAN+U relaxation (32 atoms, 16 k-points, spin-polarised, 6 steps): 25 s on 16 vCPUs (AMD EPYC).", "r²SCAN+U single point with band energies, 2 runs (32 atoms, 105 k-points, spin-polarised): 89 s (bands at 48 k-points) and 1.8 min (bands at 60 k-points) on 16 vCPUs (AMD EPYC).", "Together these used 2.2 vCPU-hours."]}}